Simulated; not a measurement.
{"formula": "C4H5NO3", "space_group": "P2_12_12_1", "property": "electric field gradients and quadrupole couplings", "method": {"name": "r²SCAN+rVV10", "program": "dft", "known_error": "In our tests on 74 crystals, 83 quadrupole couplings of various elements lay typically 10% from the measured ones, and within 25% four times in five, though small ones can be far off."}, "notes": ["The gradients are for atoms at rest. Vzz is the tensor's principal value of largest size. A coupling is the size of eQVzz/h, for the isotope's tabulated quadrupole moment Q (Stone, IAEA, INDC(NDS)-0833, 2021). A site's number counts its element's sites in the structure's order.", "Our tests had no ²H, and no ¹⁴N in a molecule. Where water or a CH₃, NH₃ or NH₄ group turns, a measured coupling is an average, and can be far smaller.", "The remaining notes are on the crystal's structure and ground state.", "In a crystal of molecules, the gap in r²SCAN+rVV10 was typically 35 to 45% narrower than by G₀W₀ in our tests."], "caution": "Some of these results are doubtful; see the notes after them.", "values": {"sites": {"C1": {"Vzz_1e21_V_per_m2": 1.09, "asymmetry": 0.85}, "C2": {"Vzz_1e21_V_per_m2": 3.67, "asymmetry": 0.92}, "C3": {"Vzz_1e21_V_per_m2": 3.63, "asymmetry": 0.79}, "C4": {"Vzz_1e21_V_per_m2": 1.19, "asymmetry": 0.9}, "H1": {"Vzz_1e21_V_per_m2": 2.55, "asymmetry": 0.27, "isotope": "2H", "quadrupole_coupling_size_MHz": 0.176, "highest_NQR_line_MHz": 0.144}, "H2": {"Vzz_1e21_V_per_m2": 2.69, "asymmetry": 0.03, "isotope": "2H", "quadrupole_coupling_size_MHz": 0.186, "highest_NQR_line_MHz": 0.141}, "H3": {"Vzz_1e21_V_per_m2": 2.72, "asymmetry": 0.05, "isotope": "2H", "quadrupole_coupling_size_MHz": 0.188, "highest_NQR_line_MHz": 0.143}, "H4": {"Vzz_1e21_V_per_m2": 2.75, "asymmetry": 0.04, "isotope": "2H", "quadrupole_coupling_size_MHz": 0.19, "highest_NQR_line_MHz": 0.144}, "H5": {"Vzz_1e21_V_per_m2": 2.77, "asymmetry": 0.06, "isotope": "2H", "quadrupole_coupling_size_MHz": 0.191, "highest_NQR_line_MHz": 0.146}, "O1": {"Vzz_1e21_V_per_m2": 24.6, "asymmetry": 0.71, "isotope": "17O", "quadrupole_coupling_size_MHz": 15.3, "highest_NQR_line_MHz": 4.23}, "O2": {"Vzz_1e21_V_per_m2": -13.6, "asymmetry": 0.35, "isotope": "17O", "quadrupole_coupling_size_MHz": 8.44, "highest_NQR_line_MHz": 2.47}, "O3": {"Vzz_1e21_V_per_m2": -15.0, "asymmetry": 0.02, "isotope": "17O", "quadrupole_coupling_size_MHz": 9.31, "highest_NQR_line_MHz": 2.79}, "N": {"Vzz_1e21_V_per_m2": 9.3, "asymmetry": 0.89, "Vzz_axis": "towards a neighbouring O", "isotope": "14N", "quadrupole_coupling_size_MHz": 4.6, "highest_NQR_line_MHz": 4.47}}}, "structure": {"cell": {"a": 5.36, "b": 6.984, "c": 12.285}, "sites": [["C", "4a", 0.0384, 0.1011, 0.2059], ["C", "4a", 0.1433, 0.5761, 0.4731], ["C", "4a", 0.176, 0.9593, 0.1363], ["C", "4a", 0.1831, 0.6663, 0.3636], ["H", "4a", 0.0171, 0.7766, 0.9205], ["H", "4a", 0.0169, 0.5362, 0.217], ["H", "4a", 0.1684, 0.2174, 0.2242], ["H", "4a", 0.1404, 0.3847, 0.8306], ["H", "4a", 0.1972, 0.8208, 0.3734], ["O", "4a", 0.1581, 0.8521, 0.9532], ["O", "4a", 0.1384, 0.1346, 0.6598], ["O", "4a", 0.2404, 0.4053, 0.0568], ["N", "4a", 0.0609, 0.9541, 0.0373]], "relaxed_in": "r²SCAN+rVV10", "starting_structure": "a measured one from the Crystallography Open Database"}, "ground_state": {"method": "r²SCAN+rVV10", "program": "dft", "energy_above_hull_meV_per_atom": 297, "magnetic_order": "none"}, "notes_on_the_results": {"notes": ["By Löwdin's projections, N's p orbital along the axis of Vzz holds 0.97 electrons, and the two across it 1.37 each on average. These counts move charge from anions to cations, so they compare only between sites with like neighbours, and to about 0.03 electron. In our tests such counts followed large changes of a gradient, but not always those of about 10%.", "Where the asymmetry is near 1, Vzz's sign and axis say little.", "The remaining notes are on the crystal's structure and ground state.", "Its volume ends 6% smaller than in the measured structure from which it began. The calculation leaves out thermal and zero-point expansion.", "Another structure of this formula, a measured one (COD 2015322) in space group P2_1/c, made of separate C₄H₅O₃N molecules whose atoms are bonded differently, lies 80 meV per atom below the crystal."]}, "run_times": {"this_property": ["r²SCAN+rVV10 single point with electric field gradients (52 atoms, 80 k-points): 78 s on 16 vCPUs (Intel Xeon).", "r²SCAN+rVV10 single point (52 atoms, 80 k-points): 38 s on 16 vCPUs (Intel Xeon).", "Together these used 31 vCPU-minutes."]}}